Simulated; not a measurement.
{"formula": "Ba2ZnPtO6", "space_group": "Fm-3m", "property": "band gap", "method": {"name": "HSE06, without phonons or spin–orbit coupling", "program": "The DFT code, with its own PAW data", "known_error": "In our one test on a magnet of a 4d or 5d metal HSE06's gap was about 2 eV wider than the measured one, and in 44 magnetic insulators of 3d metals it missed by 0.7 eV on average."}, "notes": ["HSE06 with spin–orbit coupling isn't set up here for magnets.", "Spin–orbit coupling, which is left out, may change this gap.", "The remaining notes are on the crystal's structure and ground state.", "Without a U, r²SCAN can turn an insulating oxide or halide with moments into a metal.", "The magnetic orders were compared without spin–orbit coupling, which is strong on Pt, and can change which is lowest.", "r²SCAN can give a metal moments that are too large, or that the real one lacks, and can choose the wrong order."], "caution": "Some of these results are doubtful; see the notes after them.", "structure": {"cell": {"a": 8.1}, "sites": [["Ba", "8c", 0.25, 0.25, 0.25], ["Zn", "4a", 0, 0, 0], ["Pt", "4b", 0.5, 0.5, 0.5], ["O", "24e", 0.2575, 0, 0]], "relaxed_in": "r²SCAN", "starting_structure": "a calculated one from the Alexandria database"}, "values": {"band_gap_eV": 0.74, "gap_type": null, "least_direct_gap_eV": null, "band_gap_with_spin_orbit_eV": null, "sizes_of_the_largest_moments_within_atomic_spheres_μB": {"Pt": 0.72, "O": 0.19}}, "ground_state": {"method": "r²SCAN", "program": "dft", "energy_above_hull_meV_per_atom": 27, "band_gap_eV": 0.0, "band_gap_with_spin_orbit_eV": 0.0, "magnetic_order": "ferromagnetic"}, "notes_on_the_results": {"notes": ["By itself the majority spin has a gap of 2.68 eV, and the minority spin one of 0.74.", "The band edges were sought over the whole zone, but the least direct gap wasn't.", "HSE06's state is the lowest that the DFT code found in a search among other orbitals, spin states and valences, in the ground state's cell and magnetic order.", "It lies 13 meV per atom below the state that HSE06 reaches without a search, which has no gap.", "Its electrons have less symmetry than the structure, which wasn't relaxed in that state.", "A distortion would probably widen the gap.", "The search can miss a lower state, and doesn't try orders of the charges or orbitals that need a larger cell.", "The gap is from a k-mesh of 125 points, and changes by under 1% on one of 343.", "HSE06 can hold up moments and open a false gap in a compound of a 4d or 5d metal that is really a metal, as many ruthenates and molybdates are.", "The structure was relaxed as a metal's, since r²SCAN leaves it no gap.", "The remaining notes are on the crystal's structure and ground state.", "By the formula's charges, its Pt has four 5d electrons, and in an octahedron spin–orbit coupling usually leaves such an ion with no moment (J = 0). So the real crystal may well have no moments on Pt, and no order of them. In our tests K₂OsBr₆ and Ba₂YIrO₆ kept their moments even with the coupling, though both are really non-magnetic (Warzanowski et al., doi:10.1103/PhysRevB.108.125120, 2023; and Hammerath et al., arXiv:1707.06027, 2017)."]}, "run_times": {"this_property": ["HSE06 single point (10 atoms, 5×5×5 k-mesh, spin-polarised): 50 s on 16 vCPUs (Intel Xeon).", "HSE06 search for a lower state of the electrons (10 atoms, 5×5×5 k-mesh, spin-polarised): 14 min on 16 vCPUs (Intel Xeon).", "HSE06 single point with a search for the band edges (10 atoms, 5×5×5 k-mesh, spin-polarised): 50 s on 16 vCPUs (Intel Xeon).", "HSE06 single point with a search for the band edges, on a denser k-mesh (10 atoms, 7×7×7 k-mesh, spin-polarised): 2.5 min on 16 vCPUs (Intel Xeon).", "Together these used 4.9 vCPU-hours."]}}